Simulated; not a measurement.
{"formula": "P4ON6", "space_group": "Pnnm", "property": "doping limits", "method": {"name": "r²SCAN supercells of the charged native defects, at one k-point, corrected for their size, and set against HSE06's band edges", "program": "VASP 6.6.1, with our DFT code for the band edges and the permittivity, and pydefect 0.10.1 for the correction", "known_error": "Where two crystals' limits differed by 0.75 eV or more, the one with the lower value had reached the higher measured carrier density in 26 of 26 p-type pairs, mostly against three oxides, and 36 of 47 n-type ones, and in wide gaps the limits can be too hopeful by 0.7 eV or more."}, "notes": ["The limits are from vacancies of P, O and N; interstitial P, O and N; the antisites O on N, O on P, P on O and N on O. Net charges are in brackets, with any spin. With its electrons paired, each is taken at its usual charges, or, if it has none, at growing charges of both signs, up to one that is too great for it, and beyond 4 only as far as its ions' full charges lead. Unpaired electrons are tried where one of those states has a level for them. A listed state needn't be the defect's stable one anywhere in the gap, and at a high charge may include carriers that the host traps beside it. The supercell has 88 atoms, and its images lie 11.5 Å apart. There, at one mean-value k-point, away from Γ, VASP relaxed 103 defect structures with PBEsol, and then, with r²SCAN, each defect's best at each charge that it held. A relaxation stops, often at its first step in the second functional, once it is predicted to gain under 4 meV more in the first or 8 meV in the second, and that gain is counted. One that runs out of steps may have up to 50 meV left. The size correction (after Kumagai and Oba) uses a static permittivity of 6.0 to 7.6 by axis.", "A limit is the Fermi level at which the first of these native defects costs nothing, and says nothing of whether a dopant dissolves or is shallow.", "The remaining notes are on the crystal's structure and ground state.", "The gap in r²SCAN is typically 20 to 30% too narrow, by our tests."], "caution": "Some of these results are doubtful; see the notes after them.", "values": {"host_band_gap_eV": 6.02, "p_type_limit_above_valence_band_eV": 1.81, "n_type_limit_below_conduction_band_eV": 2.6, "growth_for_these_limits": "the one that needs the least gas"}, "structure": {"cell": {"a": 6.115, "b": 6.859, "c": 6.839}, "sites": [["P", "4e", 0, 0, 0.1859], ["P", "4g", 0.2057, 0.36, 0], ["O", "2c", 0, 0.5, 0], ["N", "4g", 0.1021, 0.137, 0], ["N", "8h", 0.1754, 0.8795, 0.2986]], "relaxed_in": "r²SCAN", "starting_structure": "a calculated one from the Materials Project"}, "ground_state": {"method": "r²SCAN", "program": "our DFT code", "energy_above_hull_meV_per_atom": 0, "magnetic_order": "none"}, "notes_on_the_results": {"notes": ["Aligned by the mean electrostatic potential, HSE06's valence-band top lies 0.65 eV below r²SCAN's, and its conduction-band bottom 0.26 eV above r²SCAN's, whose gap is 5.11 eV with the supercell's settings. The chemical potentials are bounded by the crystal's competing phases, calculated in our DFT code with r²SCAN at 0 K, and by N₂ and O₂ at 1000 K and 1 bar, with free energies from CODATA and the NIST-JANAF tables. Any lower form of its own formula is ignored.", "p-type limit: 1.81 eV, counted from the valence-band top into the gap. With the Fermi level there, O on N (+) costs nothing. This is with chemical potentials, counted from the elements at 0 K, of 0.00 eV for P, −3.17 eV for O and −0.68 eV for N, in equilibrium with elemental P and solid PON from the Materials Project. By these energies the crystal can't form from N₂ and O₂ at 1000 K and 1 bar (−1.03 eV for N and −1.10 eV for O), so the growth that needs the least of those gases is taken, whether or not it is the best. For p-type doping it is usually the worst.", "In that growth, with the Fermi level at the valence-band top, the formation energies, in the order in which the donors would pin it, are −1.81 eV for O on N (+), −2.39 eV for interstitial P (3+), −1.17 eV for interstitial P (2+, spin 1/2), −1.05 eV for the O vacancy (2+), −0.54 eV for P on O (3+), 0.03 eV for the N vacancy (+), 0.76 eV for P on O (2+, spin 1/2), 0.62 eV for the O vacancy (+, spin 1/2), 2.43 eV for interstitial N (3+), 2.49 eV for interstitial N (2+, spin 1/2), 1.55 eV for P on O (+), 2.61 eV for interstitial N (+), 12.99 eV for O on P (3+), 11.26 eV for O on P (2+, spin 1/2) and 10.94 eV for O on P (+, spin 1). Where a defect costs more at a greater charge, by these energies it never takes that charge with the Fermi level in the gap. O on N (+) has 2 P at 1.61 Å, where N had 2 P at 1.56 Å.", "n-type limit: 2.60 eV, counted from the conduction-band bottom into the gap. With the Fermi level there, N on O (−) costs nothing. This is in the same growth.", "In that growth, with the Fermi level at the conduction-band bottom, the formation energies, in the order in which the acceptors would pin it, are −2.60 eV for N on O (−), −3.69 eV for interstitial O (2−), −3.69 eV for interstitial N (3−), −3.22 eV for P on O (3−), −1.03 eV for the N vacancy (−), −1.85 eV for the N vacancy (2−, spin 1/2), −2.51 eV for the N vacancy (3−), −1.51 eV for P on O (2−, spin 1/2), −2.57 eV for the P vacancy (4−, spin 1/2), −3.12 eV for the P vacancy (5−), −1.10 eV for interstitial N (2−, spin 1/2), −3.21 eV for O on P (6−, spin 1/2), −3.07 eV for O on P (7−), −1.81 eV for O on P (5−), −0.23 eV for P on O (−), −0.29 eV for O on P (4−, spin 1/2), 0.42 eV for interstitial O (−, spin 1/2), 2.40 eV for O on P (3−), 1.30 eV for interstitial N (−), 4.45 eV for O on P (2−, spin 1/2) and 8.37 eV for O on P (−). Where a defect costs more at a greater charge, by these energies it never takes that charge with the Fermi level in the gap. For a lower form of O on P (7−) there is only a rough estimate from PBEsol, by which it would pin the Fermi level later. N on O (−) has 2 P at 1.54 Å, where O had 2 P at 1.58 Å.", "HSE06 often falls short in a gap this wide. DD-RSH-CAM, a hybrid whose exact exchange follows the crystal's screening in r²SCAN, puts the band edges 7.7 eV apart, by our DFT code and without spin–orbit coupling. In oxides that is often 0.5 eV or more too wide. With its edges in place of HSE06's, the same defects would give a p-type limit of 2.80 eV and an n-type limit of 3.32 eV. In our tests on four oxides and nitrides, published n-type limits lay within about 0.2 eV of DD-RSH-CAM's, and three p-type ones between the two hybrids'.", "The N vacancy (3+), the N vacancy (2+), interstitial P (5+), interstitial P (4+), P on O (5+) and P on O (4+) are left out, since each doesn't hold that charge here, and takes electrons from the valence band or from distant atoms. Whether a defect holds a charge was tested only in PBEsol or r²SCAN, so a state that is left out might be held with the Fermi level between r²SCAN's band edge and HSE06's. A hole or an electron in a wide orbital that is made of a band's own states is taken to move with that band's edge from r²SCAN to HSE06. The formation energies above include that change, which is 1.30 eV for O on P (3+) and 0.65 eV for O on P (2+, spin 1/2)."]}, "run_times": {"this_property": ["Our DFT code, r²SCAN single point (22 atoms, 36 k-points): 8 s on 4 vCPUs (AMD EPYC).", "Our DFT code, HSE06 single point with band energies (22 atoms, 3×3×3 k-mesh, bands at 7 k-points): 84 s on 16 vCPUs (AMD EPYC).", "Our DFT code, r²SCAN single point with band energies (22 atoms, 90 k-points, bands at 4 k-points): 13 s on 4 vCPUs (AMD EPYC).", "Our DFT code, r²SCAN DFPT Γ-point phonons, permittivity and Born charges with their ground state (22 atoms, 36 k-points, further k-points of its own for the field's response): 30 s on 16 vCPUs (AMD EPYC).", "pydefect, finite-size charge corrections, 141 runs: 2 to 3 s each on 4 vCPUs, summing to 5.0 min.", "Our DFT code, r²SCAN DFPT permittivity and Born charges with their ground state (22 atoms, 36 k-points, further k-points of its own for the field's response): 12 s on 16 vCPUs (AMD EPYC).", "Our DFT code, RPA@r²SCAN dielectric matrix at one q-point with its ground state (22 atoms, 2 k-points, 1,197 empty bands, 150 eV screening cutoff): 27 s on 16 vCPUs (AMD EPYC).", "Our DFT code, DD-RSH-CAM single point (22 atoms, 3×3×3 k-mesh): 41 s on 16 vCPUs (AMD EPYC).", "Our DFT code, DD-RSH-CAM's screened stand-in single point with band energies (22 atoms, 3×3×3 k-mesh, bands at 7 k-points): 1.7 min on 16 vCPUs (AMD EPYC).", "Its runs, timed or not, include those on the perfect crystal, and any on an element, but not those behind its hull of competing phases."]}}